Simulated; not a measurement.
{"formula": "CsLiUP2S8", "space_group": "R-3c", "property": "a calculation that gave no result", "of": {"calculation": "relaxation and ground state"}, "method": {"name": "r²SCAN+rVV10", "program": "dft"}, "structure": {"left_out_as_possibly_compressed": true, "relaxed_in": null, "starting_structure": "a calculated one from the Materials Project"}, "notes_on_the_results": {"notes": ["It was stopped before it finished."]}, "run_times": {"relaxation_and_ground_state": ["The learned potential PET-OMat, first guess at the structure, which DFT may not use (78 atoms): 17 s on 4 vCPUs (Intel Xeon).", "r²SCAN+rVV10 single point, 22 runs: from 18 s (78 atoms, 16 k-points, light settings) to 16 min (78 atoms, 32 k-points, spin-polarised) on 16 vCPUs, summing to 64 min.", "r²SCAN+rVV10 relaxation, 6 runs (78 atoms, spin-polarised): from 4.9 min (16 k-points, 2 steps) to 7.2 h (32 k-points, 23 steps) on 16 vCPUs, summing to 14 h.", "r²SCAN+rVV10 relaxation, 3 runs (spin-polarised, 8 steps): from 3.2 h (78 atoms, 3×3×3 k-mesh) to 5.4 h (156 atoms, 16 k-points) on 32 vCPUs (Intel Xeon), summing to 12 h.", "r²SCAN+rVV10 relaxation, with its SCF unconverged, 6 runs (spin-polarised): from 29 min (78 atoms, 3×3×3 k-mesh) to 3.3 h (78 atoms, 32 k-points) on 16 vCPUs, summing to 10 h.", "r²SCAN+rVV10 relaxation, out of memory (78 atoms, 32 k-points, spin-polarised): 7 s on 32 vCPUs (Intel Xeon).", "Together these used 798 vCPU-hours."]}}